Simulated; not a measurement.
{"subject": "A step of wet etching: the Si–O bond of Si(OSiH₃)(OH)F–OSiH₃, attacked in water by HF₂⁻ with NH₄⁺, with 3 further water molecules", "context": "The cluster is a free molecule that stands for one site of SiO₂, with no lattice to hold it. The etchant is met in buffered HF. Clusters and etchants are crossed systematically, so this needn't be a workable etch, and one step's rate isn't a film's etch rate.", "cluster_smiles": "O[Si:1](F)(O[SiH3])[O:2][SiH3]", "etchant_smiles": "[F-:3].F.[NH4+]", "numbered_atoms": "1 is the centre, 2 leaves it, and 3 or an atom like it attacks. Protons on N, O, S and halogens are free to move, so the names are of the starting forms.", "total_charge": 0, "method": {"search": "A learned potential (OrbMol-v2), with a correction for the solvent that we fitted to DFT, searched at random for the complexes, intermediates and saddles, with protons passing directly or by way of the other molecules. It kept only paths on which the named etchant breaks the named bond, though a water may bind the centre too, and which leave the cluster's other bonds whole. So an attack by another of the molecules, on another bond or on a capping group may be faster. Most of that search ran on a quicker network that we taught to copy the potential, which then refined the lowest. All structures are closed shells, so no path by way of radicals, or of the solid's own electrons and holes, was searched.", "structures_and_vibrations": "B3LYP-D4 in PySCF, in a C-PCM continuum of water with SMD's radii (but at least 2 Å for metals), then converged the lowest candidates, followed each saddle downhill to both its ends by relaxations in short steps, and gave the vibrations, by differences of its forces. Its basis is def2-SVP on H to F, and def2-TZVP on heavier atoms without the main groups' f functions, with diffuse functions on N, chalcogens and halogens. Every structure, vibration and energy here is from DFT or beyond. ", "energies": "Final energies are single points by PySCF, in the def2-TZVPD basis with density fitting, in SMD's continuum of water at 25 °C, with SMD18's radii for Br and I and at least 2 Å for each metal. Elements past Kr have def2's scalar-relativistic core potentials, and there is no other relativity, no spin–orbit coupling and no counterpoise correction. The second continuum is C-PCM, with 1.2 times the van der Waals radii (1.32 Å for H, and at least 2.4 Å for metals) and no surface tensions. The values in a vacuum are on the same structures. There most ions with two or more negative charges don't bind their last electrons, which only the basis holds in. CCSD(T) is a composite estimate of its basis limit in a vacuum, with ωB97M-V's solvation energy added: Hartree–Fock in quadruple zeta, MP2's correlation extrapolated from triple and quadruple zeta (both by PySCF), and Psi4's DLPNO-CCSD(T) less its local MP2 in triple zeta, with its normal cut-offs, but for a tight one on pairs and looser ones on triples. The bases are jun-cc-pV(n+d)Z for H, B to F and Al to Cl, cc-pwCVnZ for the d block, and aug-cc-pwCVnZ less its highest diffuse shell for the heavier p block, with core potentials from Cu on. The d block's outer cores and the heavier p block's d shells are correlated, and other cores are frozen. On 14 small reactions of ours, the local approximation was 0.014 eV (0.6% of their mean size) from canonical CCSD(T) on average, and at most 0.04 eV (3%), and bound every complex a little too weakly.", "charges_and_bond_orders": "Charges, Wiberg's bond orders (both in intrinsic atomic orbitals) and frontier levels are ωB97M-V's in SMD. Atoms are numbered by their lines in that point's own structure, and angles are in degrees.", "free_energies": "A free energy adds to each method's energy the zero-point and thermal terms of a rigid rotor and harmonic oscillator, with Grimme's free-rotor entropy for soft modes, at 1 mol/L. Each state is the lowest arrangement that was found for it, with no symmetry number or entropy of conformers, so values are for one bond. Changes of conformer and of hydrogen bonds, the moves of protons away from an intermediate's centre or within the reactants' and products' complexes, and a metal's uptake of water are all taken to be fast.", "barriers_and_rates": "The barrier is the largest rise in free energy along the path, from the separate reactants, their complex, or any intermediate that is reached before that rise's top. B3LYP-D4, with estimated thermal terms, judges which minima off the path are so reached. But where such a minimum seemed deep enough to raise the barrier, and its way in lay within about 30 kJ/mol of that top, ωB97M-V at 25 °C settles it for all methods. Every method's barrier is along the path that is lowest by ωB97M-V, which needn't be its own lowest. Rates are Eyring's, with no tunnelling or recrossing. The continuum is that of pure water at 25 °C at every temperature, which is a rough stand-in for a hot or concentrated bath, and its own entropy is counted in the energy. Bringing molecules together costs a gas's entropy here, so a barrier from the separate reactants probably grows too fast with temperature, by roughly 15 kJ/mol in 100 K, and these rates give no reliable activation energy."}, "known_errors": "These calculations missed their check against measurements, in every method. On 31 measured rates of molecules in water, ωB97M-V's barriers are 13 kJ/mol (17%) off on average, which is over a hundredfold in rate. It orders 49 of 53 clearly different pairs of molecules' rates rightly, but its differences are about as far off as the measured ones are large. Against 19 etch rates of Si, Ge and their compounds, each taken as one site's barrier, it's 27 kJ/mol (30%) off, and orders only 16 of 21 clear pairs rightly, so it doesn't predict selectivities. Its 22 activation energies are 30 kJ/mol (51%) too low on average. No molecule tested an oxidation, fluoride's attack on Si, or any bond of Si or Ge but Si–O, and nothing tested HfO₂, ZrO₂, a low-k film or any III–V compound but AlN. For Si–O bonds, ωB97M-V's barriers are 13 kJ/mol (19%) too high on average for four methylsiloxanes with H₃O⁺ and OH⁻, but 30 (30%) too low against six etch rates of silica. In our own tests, three new searches in place of the one, with an earlier and less thorough way of following them up, moved 102 barriers by 4 kJ/mol (6%) on average, 13 of them by over 10, and by at most 26. Converging and vibrating the structures again in a triple-zeta basis on every atom moved 21 smaller cases' barriers by 1.2 kJ/mol (1.4%) on average, and by at most 4. The forces leave out the grid's response. Adding it, on a finer grid, moved 34 structures' free energies by 0.3 kJ/mol on average (0.4% of a typical barrier), and by at most 3.", "separate_reactants": {"about": "The zero of every level is the cluster alone at 1 mol/L, and the etchant together with its waters at 1 mol/L, each in the continuum. That leaves out the coming together of HF₂⁻ and NH₄⁺ from a dilute bath, whose free energy is +11 kJ/mol by ωB97M-V at 1 mol/L, from three waters round each.", "cluster": {"centre": "Si2", "centre's_charge": 2.02, "centre's_neighbours": [{"atoms": "Si2–O6", "group": "O(Si), which leaves", "length_ang": 1.603, "bond_order": 0.75, "charge": -1.02, "hydrogen_bonds_accepted": 0}, {"atoms": "Si2–O1", "group": "OH", "length_ang": 1.622, "bond_order": 0.77, "charge": -0.91, "hydrogen_bonds_accepted": 0, "angle_from_the_leaving_atom": 109}, {"atoms": "Si2–F3", "group": "F", "length_ang": 1.608, "bond_order": 0.62, "charge": -0.58, "hydrogen_bonds_accepted": 0, "angle_from_the_leaving_atom": 107}, {"atoms": "Si2–O4", "group": "O(Si)", "length_ang": 1.606, "bond_order": 0.75, "charge": -1.02, "hydrogen_bonds_accepted": 0, "angle_from_the_leaving_atom": 113}], "highest_filled_eV": -11.228, "lowest_empty_eV": 0.647}, "etchant_with_its_waters": {"molecules": "HF₂⁻ + NH₄⁺ + 3 H₂O", "highest_filled_eV": -11.541}}, "mechanism": "associative: the centre takes a new group, and the bond breaks afterwards", "lowest_path_found": [{"point": "the reactants' complex", "molecules": "Si₃H₇O₃F + 2 F⁻ + NH₄⁺ + H₃O⁺ + 2 H₂O", "free_energy_at_25_C_kJ_per_mol": {"PBE0-D3(BJ)": 20.3, "r²SCAN-D4": 15.6, "LC-ωPBE-D3(BJ)": 24.7, "ωB97M-V in C-PCM": 30.4}, "energy_without_thermal_terms_by_ωB97M-V_kJ_per_mol": -35.4, "centre": "Si2", "centre's_charge": 2.0, "centre's_neighbours": [{"atoms": "Si2–O6", "group": "O(Si), which leaves", "length_ang": 1.613, "bond_order": 0.74, "charge": -1.02, "hydrogen_bonds_accepted": 0}, {"atoms": "Si2–O1", "group": "OH", "length_ang": 1.613, "bond_order": 0.79, "charge": -0.93, "hydrogen_bonds_accepted": 1, "angle_from_the_leaving_atom": 113}, {"atoms": "Si2–F3", "group": "F", "length_ang": 1.608, "bond_order": 0.62, "charge": -0.58, "hydrogen_bonds_accepted": 0, "angle_from_the_leaving_atom": 107}, {"atoms": "Si2–O4", "group": "O(Si)", "length_ang": 1.609, "bond_order": 0.75, "charge": -1.02, "hydrogen_bonds_accepted": 0, "angle_from_the_leaving_atom": 111}]}, {"point": "saddle 1", "what": "Between the two ends of its descents, Si2–F8 forms.", "unstable_mode_per_cm": "130i", "that_mode_mostly_changes": ["Si2–F8"], "free_energy_at_25_C_kJ_per_mol": {"ωB97M-V": 27.8, "PBE0-D3(BJ)": 34.0, "r²SCAN-D4": 23.2, "LC-ωPBE-D3(BJ)": 31.6, "ωB97M-V in C-PCM": 41.0}, "energy_without_thermal_terms_by_ωB97M-V_kJ_per_mol": -44.0, "note": "By ωB97M-V, with the thermal terms, it lies under a neighbouring minimum, and so is no barrier from that side.", "centre": "Si2", "centre's_charge": 1.96, "centre's_neighbours": [{"atoms": "Si2–O6", "group": "O(Si), which leaves", "length_ang": 1.63, "bond_order": 0.72, "charge": -1.01, "hydrogen_bonds_accepted": 0}, {"atoms": "Si2–O1", "group": "OH", "length_ang": 1.644, "bond_order": 0.75, "charge": -0.9, "hydrogen_bonds_accepted": 0, "angle_from_the_leaving_atom": 120}, {"atoms": "Si2–F3", "group": "F", "length_ang": 1.649, "bond_order": 0.55, "charge": -0.63, "hydrogen_bonds_accepted": 0, "angle_from_the_leaving_atom": 98}, {"atoms": "Si2–O4", "group": "O(Si)", "length_ang": 1.631, "bond_order": 0.71, "charge": -1.02, "hydrogen_bonds_accepted": 0, "angle_from_the_leaving_atom": 117}, {"atoms": "Si2–F8", "group": "F", "length_ang": 2.157, "bond_order": 0.22, "charge": -0.62, "hydrogen_bonds_accepted": 3, "angle_from_the_leaving_atom": 84}]}, {"point": "intermediate 1", "what": "an adduct", "molecules": "Si₃H₇O₃F₂⁻ + HF + NH₄⁺ + 3 H₂O", "free_energy_at_25_C_kJ_per_mol": {"ωB97M-V": 16.3, "PBE0-D3(BJ)": 23.0, "r²SCAN-D4": 12.6, "LC-ωPBE-D3(BJ)": 21.7, "ωB97M-V in C-PCM": 20.9}, "energy_without_thermal_terms_by_ωB97M-V_kJ_per_mol": -63.7, "centre": "Si2", "centre's_charge": 1.93, "centre's_neighbours": [{"atoms": "Si2–O6", "group": "O(Si), which leaves", "length_ang": 1.673, "bond_order": 0.67, "charge": -1.0, "hydrogen_bonds_accepted": 1}, {"atoms": "Si2–O1", "group": "OH", "length_ang": 1.676, "bond_order": 0.7, "charge": -0.87, "hydrogen_bonds_accepted": 1, "angle_from_the_leaving_atom": 123}, {"atoms": "Si2–F3", "group": "F", "length_ang": 1.688, "bond_order": 0.5, "charge": -0.64, "hydrogen_bonds_accepted": 0, "angle_from_the_leaving_atom": 91}, {"atoms": "Si2–O4", "group": "O(Si)", "length_ang": 1.69, "bond_order": 0.63, "charge": -1.0, "hydrogen_bonds_accepted": 2, "angle_from_the_leaving_atom": 117}, {"atoms": "Si2–F8", "group": "F", "length_ang": 1.738, "bond_order": 0.47, "charge": -0.63, "hydrogen_bonds_accepted": 0, "angle_from_the_leaving_atom": 90}]}, {"point": "saddle 2", "what": "Between the two ends of its descents, H21 moves from F9 to O6.", "unstable_mode_per_cm": "7i", "that_mode_mostly_changes": ["O6–H21", "F9–H21"], "free_energy_at_25_C_kJ_per_mol": {"ωB97M-V": 28.4, "PBE0-D3(BJ)": 32.5, "r²SCAN-D4": 23.9, "LC-ωPBE-D3(BJ)": 33.2, "ωB97M-V in C-PCM": 29.8}, "energy_without_thermal_terms_by_ωB97M-V_kJ_per_mol": -41.2, "note": "By ωB97M-V, with the thermal terms, it lies under a neighbouring minimum, and so is no barrier from that side.", "centre": "Si2", "centre's_charge": 1.96, "centre's_neighbours": [{"atoms": "Si2–O6", "group": "OH(Si), which leaves", "length_ang": 1.836, "bond_order": 0.45, "charge": -0.92, "hydrogen_bonds_accepted": 0}, {"atoms": "Si2–O1", "group": "OH", "length_ang": 1.656, "bond_order": 0.72, "charge": -0.9, "hydrogen_bonds_accepted": 1, "angle_from_the_leaving_atom": 92}, {"atoms": "Si2–F3", "group": "F", "length_ang": 1.638, "bond_order": 0.59, "charge": -0.6, "hydrogen_bonds_accepted": 0, "angle_from_the_leaving_atom": 88}, {"atoms": "Si2–O4", "group": "O(Si)", "length_ang": 1.656, "bond_order": 0.67, "charge": -1.01, "hydrogen_bonds_accepted": 0, "angle_from_the_leaving_atom": 87}, {"atoms": "Si2–F8", "group": "F", "length_ang": 1.696, "bond_order": 0.52, "charge": -0.63, "hydrogen_bonds_accepted": 0, "angle_from_the_leaving_atom": 177}], "other_changing_bonds": [{"atoms": "O6–H21", "length_ang": 1.217, "bond_order": 0.4}, {"atoms": "F9–H21", "length_ang": 1.131, "bond_order": 0.41}]}, {"point": "intermediate 2", "what": "an adduct", "molecules": "Si₃H₈O₃F₂ + F⁻ + NH₄⁺ + 3 H₂O", "free_energy_at_25_C_kJ_per_mol": {"ωB97M-V": 29.5, "PBE0-D3(BJ)": 33.4, "r²SCAN-D4": 23.6, "LC-ωPBE-D3(BJ)": 33.2, "ωB97M-V in C-PCM": 30.4}, "energy_without_thermal_terms_by_ωB97M-V_kJ_per_mol": -40.4, "centre": "Si2", "centre's_charge": 1.96, "centre's_neighbours": [{"atoms": "Si2–O6", "group": "OH(Si), which leaves", "length_ang": 1.881, "bond_order": 0.41, "charge": -0.88, "hydrogen_bonds_accepted": 0}, {"atoms": "Si2–O1", "group": "OH", "length_ang": 1.646, "bond_order": 0.74, "charge": -0.9, "hydrogen_bonds_accepted": 1, "angle_from_the_leaving_atom": 91}, {"atoms": "Si2–F3", "group": "F", "length_ang": 1.685, "bond_order": 0.53, "charge": -0.63, "hydrogen_bonds_accepted": 0, "angle_from_the_leaving_atom": 176}, {"atoms": "Si2–O4", "group": "O(Si)", "length_ang": 1.649, "bond_order": 0.68, "charge": -1.01, "hydrogen_bonds_accepted": 0, "angle_from_the_leaving_atom": 86}, {"atoms": "Si2–F8", "group": "F", "length_ang": 1.635, "bond_order": 0.59, "charge": -0.59, "hydrogen_bonds_accepted": 0, "angle_from_the_leaving_atom": 86}]}, {"point": "saddle 3", "what": "Between the two ends of its descents, Si2–O6 breaks.", "unstable_mode_per_cm": "157i", "that_mode_mostly_changes": ["Si2–O6"], "free_energy_at_25_C_kJ_per_mol": {"ωB97M-V": 40.9, "PBE0-D3(BJ)": 44.8, "r²SCAN-D4": 35.6, "LC-ωPBE-D3(BJ)": 46.0, "ωB97M-V in C-PCM": 42.5}, "energy_without_thermal_terms_by_ωB97M-V_kJ_per_mol": -29.5, "centre": "Si2", "centre's_charge": 2.0, "centre's_neighbours": [{"atoms": "Si2–O6", "group": "OH(Si), which leaves", "length_ang": 2.252, "bond_order": 0.21, "charge": -0.89, "hydrogen_bonds_accepted": 0}, {"atoms": "Si2–O1", "group": "OH", "length_ang": 1.62, "bond_order": 0.78, "charge": -0.9, "hydrogen_bonds_accepted": 1, "angle_from_the_leaving_atom": 84}, {"atoms": "Si2–F3", "group": "F", "length_ang": 1.64, "bond_order": 0.58, "charge": -0.61, "hydrogen_bonds_accepted": 0, "angle_from_the_leaving_atom": 176}, {"atoms": "Si2–O4", "group": "O(Si)", "length_ang": 1.615, "bond_order": 0.73, "charge": -1.02, "hydrogen_bonds_accepted": 0, "angle_from_the_leaving_atom": 83}, {"atoms": "Si2–F8", "group": "F", "length_ang": 1.615, "bond_order": 0.61, "charge": -0.57, "hydrogen_bonds_accepted": 0, "angle_from_the_leaving_atom": 80}]}, {"point": "the products' complex", "molecules": "Si₂H₄O₂F₃⁻ + SiH₄O + NH₄⁺ + 3 H₂O", "free_energy_at_25_C_kJ_per_mol": {"ωB97M-V": 0.3, "PBE0-D3(BJ)": 8.0, "r²SCAN-D4": -1.2, "LC-ωPBE-D3(BJ)": 7.6, "ωB97M-V in C-PCM": 8.2}, "energy_without_thermal_terms_by_ωB97M-V_kJ_per_mol": -73.0, "centre": "Si2", "centre's_charge": 1.99, "centre's_neighbours": [{"atoms": "Si2–O6", "group": "OH(Si), which leaves", "length_ang": 4.124, "bond_order": 0, "charge": -0.91, "hydrogen_bonds_accepted": 1}, {"atoms": "Si2–O1", "group": "OH", "length_ang": 1.659, "bond_order": 0.72, "charge": -0.89, "hydrogen_bonds_accepted": 1}, {"atoms": "Si2–F3", "group": "F", "length_ang": 1.64, "bond_order": 0.59, "charge": -0.6, "hydrogen_bonds_accepted": 0}, {"atoms": "Si2–O4", "group": "O(Si)", "length_ang": 1.671, "bond_order": 0.65, "charge": -1.01, "hydrogen_bonds_accepted": 1}, {"atoms": "Si2–F8", "group": "F", "length_ang": 1.695, "bond_order": 0.51, "charge": -0.65, "hydrogen_bonds_accepted": 0}, {"atoms": "Si2–F9", "group": "F", "length_ang": 1.734, "bond_order": 0.47, "charge": -0.62, "hydrogen_bonds_accepted": 1}]}], "barrier": {"at_25_C_kJ_per_mol": {"ωB97M-V": 40.9, "PBE0-D3(BJ)": 44.8, "r²SCAN-D4": 35.6, "LC-ωPBE-D3(BJ)": 46.0, "ωB97M-V in C-PCM": 42.5}, "range_over_the_methods_kJ_per_mol": 10.4, "that_range_as_percent_of_ωB97M-V's_barrier": 25, "by_ωB97M-V_it_runs": "from the separate reactants to saddle 3", "its_parts_by_ωB97M-V_kJ_per_mol": {"energy_in_a_vacuum": -41.7, "the_continuum": 12.2, "zero_point_energy": 12.4, "thermal_enthalpy": -2.3, "minus_T_times_entropy": 60.3}, "the_same_rise_by_the_structures'_B3LYP-D4_kJ_per_mol": 49.3}, "rates": [{"celsius": 25, "barrier_by_ωB97M-V_kJ_per_mol": 40.9, "log10_of_the_rate_per_second_with_1_mol_per_L_of_etchant_with_its_parts_together": {"ωB97M-V": 5.6, "PBE0-D3(BJ)": 4.9, "r²SCAN-D4": 6.6, "LC-ωPBE-D3(BJ)": 4.7, "ωB97M-V in C-PCM": 5.3}}, {"celsius": 80, "barrier_by_ωB97M-V_kJ_per_mol": 52.0, "log10_of_the_rate_per_second_with_1_mol_per_L_of_etchant_with_its_parts_together": {"ωB97M-V": 5.2, "PBE0-D3(BJ)": 4.6, "r²SCAN-D4": 6.0, "LC-ωPBE-D3(BJ)": 4.4, "ωB97M-V in C-PCM": 4.9}}], "another_path": {"mechanism": "associative: the centre takes a new group, and the bond breaks afterwards", "points": ["the reactants' complex", "saddle 1", "intermediate 1", {"point": "saddle 4", "what": "Between the two ends of its descents, Si2–O6 breaks and H21 moves from O12 to O6.", "unstable_mode_per_cm": "151i", "that_mode_mostly_changes": ["Si2–O6"], "free_energy_at_25_C_kJ_per_mol": {"ωB97M-V": 47.2, "PBE0-D3(BJ)": 51.2, "r²SCAN-D4": 42.2, "LC-ωPBE-D3(BJ)": 54.8, "ωB97M-V in C-PCM": 49.7}, "energy_without_thermal_terms_by_ωB97M-V_kJ_per_mol": -26.3, "centre": "Si2", "centre's_charge": 2.0, "centre's_neighbours": [{"atoms": "Si2–O6", "group": "OH(Si), which leaves", "length_ang": 2.289, "bond_order": 0.2, "charge": -0.88, "hydrogen_bonds_accepted": 0}, {"atoms": "Si2–O1", "group": "OH", "length_ang": 1.612, "bond_order": 0.81, "charge": -0.91, "hydrogen_bonds_accepted": 1, "angle_from_the_leaving_atom": 85}, {"atoms": "Si2–F3", "group": "F", "length_ang": 1.64, "bond_order": 0.58, "charge": -0.61, "hydrogen_bonds_accepted": 0, "angle_from_the_leaving_atom": 175}, {"atoms": "Si2–O4", "group": "O(Si)", "length_ang": 1.619, "bond_order": 0.72, "charge": -1.01, "hydrogen_bonds_accepted": 0, "angle_from_the_leaving_atom": 80}, {"atoms": "Si2–F8", "group": "F", "length_ang": 1.617, "bond_order": 0.61, "charge": -0.57, "hydrogen_bonds_accepted": 1, "angle_from_the_leaving_atom": 80}]}, "the products' complex"], "barrier_at_25_C_kJ_per_mol": {"ωB97M-V": 47.2, "PBE0-D3(BJ)": 51.2, "r²SCAN-D4": 42.2, "LC-ωPBE-D3(BJ)": 54.8, "ωB97M-V in C-PCM": 49.7}}, "net_reaction": {"about": "That bond's reaction with the neutral reagent, between separate molecules in the continuum with no explicit water, each at 1 mol/L but for water, which is pure. Against eight measured equilibria, ωB97M-V's net reactions are 28 kJ/mol (109%) too favourable for the four in which HF replaces a borate's OH, and 6 (47%) off on average for the rest. Against the NBS tables (Wagman et al., J. Phys. Chem. Ref. Data 11, Suppl. 2, 1982), ωB97M-V in SMD hydrates a lone HF 14 kJ/mol (43%) too weakly, and a water 4 kJ/mol (16%) too strongly, which by itself makes the side with HF too high.", "smiles": "F + O[Si](F)(O[SiH3])O[SiH3] >> O[SiH3] + O[Si](F)(F)O[SiH3]", "free_energy_at_25_C_kJ_per_mol": {"ωB97M-V": -22.4, "PBE0-D3(BJ)": -20.1, "r²SCAN-D4": -25.7, "LC-ωPBE-D3(BJ)": -18.1, "CCSD(T)": -21.5, "ωB97M-V in C-PCM": -19.5}, "energy_without_thermal_terms_by_ωB97M-V_kJ_per_mol": -17.9}, "other_saddles_or_held_points": {"about": "These are the structures' own B3LYP-D4 energies, with no thermal terms, above the reactants' complex. None is on the paths above.", "list": [{"between": ["an adduct", "an adduct"], "is_a_saddle": true, "energy_kJ_per_mol": 26.3, "changing_bonds_ang": ["O–H 1.19", "O–H 1.22"]}, {"between": ["the products' complex", "an adduct"], "is_a_saddle": true, "energy_kJ_per_mol": 30.3, "changing_bonds_ang": ["Si–O 2.99"]}, {"between": ["intermediate 1", "an adduct"], "is_a_saddle": true, "energy_kJ_per_mol": 51.9, "changing_bonds_ang": ["Si–F 2.14", "F–H 1.12", "O–H 1.24"]}]}, "starts_in_the_search": 9926, "doubts": ["Some of these results are doubtful; see the notes after them."], "series": ["Si(OSiH₃)–OSiH₃, with OH or F on the centre, in which what changes is the number of F groups on the centre", "Si(OSiH₃)(OH)F–OSiH₃ with each etchant"], "structures_ang": {"the separate cluster": ["O -0.036 1.935 1.683", "Si -0.696 0.693 0.876", "F -2.232 0.541 1.327", "O 0.033 -0.699 1.204", "Si 0.593 -2.206 0.819", "O -0.705 1.048 -0.687", "Si 0.006 1.162 -2.175", "H 0.151 1.854 2.631", "H -0.295 -3.216 1.436", "H 1.966 -2.336 1.355", "H 0.599 -2.362 -0.654", "H 0.377 2.574 -2.418", "H -0.974 0.709 -3.186", "H 1.213 0.304 -2.208"], "the reactants' complex": ["O -0.466 0.081 -1.868", "Si 0.416 1.419 -1.689", "F -0.179 2.464 -2.756", "O 1.971 1.206 -2.045", "Si 3.557 1.220 -1.583", "O 0.255 2.104 -0.237", "Si -0.401 2.077 1.278", "F 0.367 -1.990 -0.809", "F -3.227 -1.738 0.921", "N -3.220 -0.012 -1.111", "O 1.982 -0.721 0.866", "O -1.071 -2.654 1.140", "O 0.453 -1.498 2.982", "H -0.131 -0.799 -1.455", "H 3.695 1.877 -0.263", "H 4.055 -0.172 -1.521", "H 4.316 1.977 -2.604", "H 0.695 2.086 2.272", "H -1.240 3.286 1.443", "H -1.231 0.861 1.439", "H -2.117 -2.199 1.043", "H -3.826 -0.332 -1.873", "H -3.267 -0.688 -0.302", "H -2.236 0.049 -1.449", "H -3.531 0.917 -0.807", "H 2.877 -1.090 0.841", "H 1.468 -1.237 0.195", "H -0.586 -2.227 1.909", "H -0.521 -2.411 0.317", "H 0.060 -0.727 3.418", "H 1.081 -1.131 2.307"], "saddle 1": ["O -1.131 -0.089 -2.683", "Si 0.197 0.837 -2.401", "F 0.359 1.316 -3.970", "O 0.028 2.322 -1.749", "Si 0.164 3.157 -0.338", "O 1.657 0.129 -2.242", "Si 2.698 -0.528 -1.150", "F -0.103 0.166 -0.373", "F -2.877 -2.374 0.814", "N -2.607 0.419 0.778", "O 0.780 0.224 2.194", "O -0.581 -2.432 0.184", "O 0.909 -2.497 2.423", "H -1.490 -0.566 -1.923", "H 1.406 2.787 0.378", "H 0.212 4.595 -0.692", "H -1.007 2.917 0.537", "H 3.972 -0.766 -1.870", "H 2.946 0.403 -0.025", "H 2.190 -1.817 -0.631", "H -1.857 -2.431 0.541", "H -1.665 0.415 0.329", "H -2.919 -0.566 0.880", "H -2.551 0.865 1.700", "H -3.271 0.938 0.192", "H 1.618 0.706 2.247", "H 0.521 0.272 1.247", "H -0.020 -2.575 0.997", "H -0.363 -1.510 -0.096", "H 1.814 -2.810 2.274", "H 0.972 -1.508 2.429"], "intermediate 1": ["O 1.902 -1.633 0.385", "Si 0.880 -0.339 0.684", "F -0.417 -1.277 0.149", "O 0.566 0.793 -0.531", "Si 1.314 2.250 -0.846", "O 0.124 -0.104 2.158", "Si 0.599 0.684 3.537", "F 2.234 0.611 1.218", "F -2.295 -1.174 -2.907", "N -2.423 0.651 -0.702", "O -2.670 -0.427 1.903", "O 0.062 -0.722 -2.921", "O 1.485 -2.841 -2.066", "H 2.834 -1.455 0.578", "H 2.728 2.056 -1.237", "H 0.569 2.830 -1.989", "H 1.217 3.163 0.314", "H 1.828 0.083 4.104", "H -0.514 0.517 4.502", "H 0.809 2.130 3.291", "H -1.272 -1.010 -2.932", "H -2.609 -0.048 -1.442", "H -1.411 0.857 -0.712", "H -2.666 0.267 0.240", "H -2.958 1.505 -0.889", "H -1.699 -0.389 2.055", "H -3.053 0.148 2.582", "H 0.588 -1.542 -2.707", "H 0.207 -0.140 -2.144", "H 1.700 -2.482 -1.171", "H 2.342 -2.962 -2.504"], "saddle 2": ["O -0.020 1.105 0.079", "Si 0.104 0.461 -1.442", "F -1.095 -0.538 -1.941", "O 1.414 0.714 -2.423", "Si 1.890 1.815 -3.555", "O 0.982 -1.024 -0.815", "Si 2.557 -1.444 -1.190", "F -0.734 1.786 -2.090", "F -0.152 -2.343 0.761", "N -2.560 0.901 1.382", "O -2.824 -1.853 0.797", "O 0.682 -0.306 2.372", "O -1.366 0.661 3.963", "H 0.386 0.613 0.828", "H 3.251 1.419 -3.986", "H 0.980 1.798 -4.724", "H 1.934 3.181 -2.980", "H 2.833 -2.639 -0.355", "H 3.508 -0.373 -0.821", "H 2.707 -1.812 -2.615", "H 0.385 -1.730 -0.024", "H -1.738 1.188 0.816", "H -2.793 -0.087 1.130", "H -2.282 0.931 2.387", "H -3.357 1.518 1.206", "H -3.188 -2.067 -0.075", "H -1.869 -2.081 0.738", "H 1.593 -0.427 2.681", "H 0.415 -1.170 1.992", "H -1.085 1.482 4.395", "H -0.558 0.320 3.511"], "intermediate 2": ["O -0.156 1.476 0.124", "Si 0.911 0.607 1.027", "F 1.896 1.949 1.288", "O 0.669 0.332 2.635", "Si 1.026 1.054 4.075", "O -0.071 -0.973 0.751", "Si -1.014 -1.754 1.906", "F 2.126 -0.148 0.235", "F 0.128 -1.947 -1.406", "N 1.802 -0.342 -2.808", "O -2.181 -1.290 -2.499", "O 0.886 2.275 -2.295", "O -2.581 0.555 -0.532", "H -1.030 1.068 -0.123", "H 0.372 0.246 5.131", "H 0.499 2.439 4.113", "H 2.490 1.073 4.301", "H -1.756 -2.785 1.144", "H -0.172 -2.409 2.928", "H -1.962 -0.806 2.524", "H 0.017 -1.431 -0.244", "H 1.469 0.645 -2.683", "H 2.754 -0.427 -2.438", "H 1.167 -0.996 -2.289", "H 1.811 -0.580 -3.805", "H -1.321 -1.622 -2.138", "H -2.784 -2.048 -2.461", "H 0.456 2.090 -1.426", "H 0.167 2.564 -2.877", "H -2.517 -0.105 -1.269", "H -3.102 1.289 -0.892"], "saddle 3": ["O -0.187 1.907 0.651", "Si 0.999 1.166 1.468", "F 1.963 2.477 1.668", "O 2.050 0.198 0.715", "Si 2.867 -1.228 0.605", "O -0.344 -0.638 1.351", "Si -1.289 -1.309 2.535", "F 0.762 0.876 3.039", "F -0.233 -1.642 -0.895", "N 0.939 -0.041 -2.650", "O -2.718 -1.068 -1.428", "O 0.389 2.645 -1.951", "O -2.655 1.107 0.198", "H -1.090 1.497 0.499", "H 3.026 -1.558 -0.829", "H 2.143 -2.312 1.306", "H 4.204 -1.053 1.222", "H -2.222 -2.272 1.902", "H -0.451 -2.021 3.531", "H -2.051 -0.240 3.219", "H -0.303 -1.076 0.421", "H 0.768 0.965 -2.411", "H 1.949 -0.219 -2.658", "H 0.471 -0.676 -1.943", "H 0.568 -0.233 -3.585", "H -1.786 -1.374 -1.258", "H -3.287 -1.773 -1.083", "H 1.159 3.234 -1.975", "H 0.199 2.510 -0.994", "H -2.733 0.322 -0.405", "H -3.105 1.830 -0.265"], "the products' complex": ["O 1.001 -1.260 -0.528", "Si -0.162 -1.873 0.482", "F -0.024 -3.408 1.042", "O -1.454 -0.964 1.030", "Si -1.730 -0.087 2.408", "O -1.210 0.986 -2.299", "Si -0.434 2.161 -1.424", "F -1.098 -2.438 -0.813", "F 0.785 -1.362 1.842", "N 3.066 0.465 0.045", "O -3.193 -0.287 -1.052", "O 2.293 0.731 2.763", "O 0.492 -0.991 -3.189", "H 0.804 -1.289 -1.498", "H -3.097 0.467 2.273", "H -1.667 -0.959 3.605", "H -0.769 1.029 2.555", "H 0.927 2.285 -1.995", "H -0.347 1.791 0.009", "H -1.138 3.464 -1.541", "H -3.831 0.322 -0.650", "H 3.980 0.013 -0.059", "H -0.190 -0.303 -3.003", "H 3.035 1.298 -0.552", "H 2.915 0.733 1.042", "H -1.998 0.538 -1.874", "H 1.672 0.001 2.559", "H 2.297 -0.205 -0.225", "H 0.010 -1.718 -3.612", "H -2.659 -0.632 -0.300", "H 1.723 1.490 2.960"], "saddle 4": ["O -0.532 1.456 0.236", "Si 0.679 0.936 1.163", "F 1.323 2.390 1.564", "O 0.415 0.309 2.632", "Si 0.481 0.617 4.257", "O -0.038 -1.156 0.574", "Si -0.583 -2.280 1.668", "F 1.998 0.376 0.415", "F -1.771 -0.327 -2.988", "N -0.072 1.677 -2.689", "O -2.687 0.245 -0.652", "O 0.164 -1.719 -1.945", "O 2.302 0.058 -2.416", "H -1.314 0.882 -0.028", "H 1.886 0.851 4.665", "H -0.059 -0.575 4.946", "H -0.341 1.808 4.575", "H -1.014 -3.477 0.903", "H 0.490 -2.667 2.612", "H -1.737 -1.740 2.422", "H 0.028 -1.396 -0.414", "H 0.870 1.252 -2.766", "H -0.157 2.478 -3.321", "H -0.796 0.933 -2.911", "H -0.209 1.973 -1.711", "H -2.402 -0.031 -1.572", "H -2.983 -0.567 -0.215", "H -0.594 -1.245 -2.388", "H 0.962 -1.215 -2.213", "H 3.127 -0.059 -2.911", "H 2.565 0.212 -1.493"]}, "notes_on_the_results": {"doubts": ["For saddle 2: the surface is so flat that the vibrations don't confirm it as a saddle."]}, "run_times": ["search by a learned potential (OrbMol-v2) plus a model of solvation (31 atoms): 878 s on 32 vCPUs (AMD EPYC).", "convergence of saddles, with the descents to their ends, by B3LYP-D4 in C-PCM water, in PySCF, 7 runs (31 atoms): 620 to 853 s each on 16 vCPUs (AMD EPYC, Intel Xeon).", "relaxation of the lowest candidates by B3LYP-D4 in C-PCM water, in PySCF, 5 runs (31 atoms): 200 to 712 s each on 16 vCPUs (AMD EPYC, Intel Xeon).", "vibrations by B3LYP-D4 in C-PCM water, in PySCF, 8 runs (31 atoms): 626 to 1,585 s each on 32 vCPUs (AMD EPYC, Intel Xeon).", "def2-TZVPD single points in PySCF, in four functionals in SMD water, and in ωB97M-V also in C-PCM and a vacuum, 11 runs (31 atoms): 608 to 892 s each on 8 vCPUs (AMD EPYC).", "search by a learned potential (OrbMol-v2) plus a model of solvation, 2 runs (14 to 17 atoms): 109 to 483 s each on 16 vCPUs (AMD EPYC).", "relaxation of the lowest candidates by B3LYP-D4 in C-PCM water, in PySCF, 5 runs (2 to 17 atoms): 12 to 327 s each on 4 vCPUs (AMD EPYC).", "vibrations by B3LYP-D4 in C-PCM water, in PySCF, 2 runs (14 to 17 atoms): 130 to 161 s each on 16 vCPUs (AMD EPYC).", "search by a learned potential (OrbMol-v2) plus a model of solvation, 3 runs (2 to 10 atoms): 11 to 237 s each on 4 vCPUs (AMD EPYC, Intel Xeon).", "vibrations by B3LYP-D4 in C-PCM water, in PySCF, 3 runs (2 to 10 atoms): 7 to 150 s each on 4 vCPUs (AMD EPYC, Intel Xeon).", "def2-TZVPD single points in PySCF, in four functionals in SMD water, and in ωB97M-V also in C-PCM and a vacuum, 5 runs (2 to 17 atoms): 11 to 255 s each on 4 vCPUs (AMD EPYC, Intel Xeon)."]}